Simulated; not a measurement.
{"formula": "Cr3Ru", "space_group": "P4/mmm", "property": "orbital make-up of the electronic states", "method": {"name": "r²SCAN, with Löwdin's projections of the states", "program": "our DFT code", "known_error": "In our tests on 61 crystals, our DFT code and VASP agreed within 0.05 eV on a centre and 1 point on a share nine times in ten, but another choice of orbitals often changes a share by 10 to 60% of itself, and typically moves a centre by 0.1 eV, or by 0.3 for an early metal's d and 0.7 for a metal's p."}, "notes": ["Our DFT code projects the states on free atoms' orbitals, made orthogonal by Löwdin's method, and our own script averages over energy, so counts and shares are approximate.", "A shell's centre is the mean energy of the middle 80% of its filled states, over all its element's atoms, and its marks are the means around their 10% and 90% points. Its count includes its share of the bonds, so a formally empty shell has one too.", "Energies are from the Fermi level, and states are counted down to −12 eV, or −17 for Cr 3d. A shell may have gaps between its marks, so its centre is a mean and needn't be a level. Weight in a distant band can pull a mark far out, and the centre too.", "Densities of states are of both spins, and are converged to about 5%, except beside narrow peaks and in dips. Those at the Fermi level are averaged over about 0.1 eV, so beside a steep edge they take in its tail.", "The rest of the states lies in shells that aren't named, such as most elements' outer s, or in no orbital, as between the atoms. Most metals' empty p shells aren't projected on, so their neighbours' counts and shares take in part of that weight.", "The remaining notes are on the crystal's structure and ground state.", "r²SCAN puts the magnetic metals Cr, Fe and Co too low in energy beside many of their compounds, so one that has been made can seem unstable, most of all where that element is among its competing phases.", "r²SCAN can give a metal moments that are too large, or that the real one lacks, and can choose the wrong order."], "structure": {"cell": {"a": 2.927, "c": 6.054}, "sites": [["Cr", "1a", 0, 0, 0], ["Cr", "2h", 0.5, 0.5, 0.2391], ["Ru", "1b", 0, 0, 0.5]], "relaxed_in": "r²SCAN", "starting_structure": "a calculated one from the Alexandria database"}, "values": {"filled_shells": {"Cr 3d": {"electrons_per_atom": 5.0, "centre_eV": -2.75, "lower_mark_eV": -4.5, "upper_mark_eV": -1.1}, "Ru 4d": {"electrons_per_atom": 7.3, "centre_eV": -3.19, "lower_mark_eV": -5.0, "upper_mark_eV": -1.0}}, "states_at_the_fermi_level_per_eV_per_atom": 0.89, "mean_states_per_eV_per_atom_in_ranges_from_the_fermi_level": {"−1.5 to 0 eV": 0.62, "−0.3 to 0 eV": 0.58, "0 to 0.3 eV": 1.22, "0 to 1.5 eV": 1.46}, "shares_at_the_fermi_level_percent": {"Cr 3d": 58, "Ru 4d": 36, "the rest": 6}, "states_at_the_fermi_level_per_eV_per_atom_of_its_element": {"Cr 3d": 0.69, "Ru 4d": 1.27}}, "ground_state": {"method": "r²SCAN", "program": "our DFT code", "energy_above_hull_meV_per_atom": 122, "magnetic_order": "ferrimagnetic"}, "notes_on_the_results": {"notes": ["Within 1.5 eV of the Fermi level the density of states, per eV and atom and averaged over about 0.1 eV, is highest (1.98) at +1.25 eV. Within 1.5 eV of the Fermi level it is lowest (0.49) at −0.25 eV."]}, "run_times": {"this_property": ["Our DFT code, r²SCAN single point with density of states (4 atoms, 864 k-points, 5,324-point k-mesh for the density of states, spin-polarised): 36 s on 4 vCPUs (AMD EPYC)."]}}